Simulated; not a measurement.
{"formula": "Tl2MgCl3F", "space_group": "Immm", "property": "orbital make-up of the electronic states", "method": {"name": "r²SCAN+rVV10, with Löwdin's projections of the states", "program": "our DFT code", "known_error": "In our tests on 61 crystals, our DFT code and VASP agreed within 0.05 eV on a centre and 1 point on a share nine times in ten, but another choice of orbitals often changes a share by 10 to 60% of itself, and typically moves a centre by 0.1 eV, or by 0.3 for an early metal's d and 0.7 for a metal's p."}, "notes": ["Our DFT code projects the states on free atoms' orbitals, made orthogonal by Löwdin's method, and our own script averages over energy, so counts and shares are approximate.", "A shell's centre is the mean energy of the middle 80% of its filled states, over all its element's atoms, and its marks are the means around their 10% and 90% points. Its count includes its share of the bonds, so a formally empty shell has one too.", "What a shell has below the lowest energy that is counted, as in the 2s bands of N, O and F, is left out, so its count can be short.", "Energies are from the valence-band top, and states are counted down to −12 eV, or −17 for Tl 6s. A shell may have gaps between its marks, so its centre is a mean and needn't be a level. Weight in a distant band can pull a mark far out, and the centre too.", "The shares of the highest filled and the lowest empty state are means over any states that are degenerate with them. Those within 0.3 eV can differ, since a flatter band nearby can outweigh that state.", "The rest of the states lies in shells that aren't named, such as most elements' outer s, or in no orbital, as between the atoms. Most metals' empty p shells aren't projected on, so their neighbours' counts and shares take in part of that weight.", "These states are calculated without spin–orbit coupling, which would split Tl 6p.", "The remaining notes are on the crystal's structure and ground state.", "Without spin–orbit coupling, the gap in r²SCAN+rVV10 of a halide of Tl or Pb is typically about 10% too narrow.", "With spin–orbit coupling a gap in r²SCAN+rVV10 is usually too narrow, so it needn't be nearer the real one than the gap without."], "values": {"filled_shells": {"Tl 6s": {"electrons_per_atom": 1.9, "centre_eV": -3.25, "lower_mark_eV": -5.1, "upper_mark_eV": -0.6}, "Tl 6p": {"electrons_per_atom": 0.6, "centre_eV": -2.86, "lower_mark_eV": -4.6, "upper_mark_eV": -1.5}, "Cl 3p": {"electrons_per_atom": 5.5, "centre_eV": -2.26, "lower_mark_eV": -4.2, "upper_mark_eV": -1.0}, "F 2p": {"electrons_per_atom": 5.8, "centre_eV": -3.72, "lower_mark_eV": -5.0, "upper_mark_eV": -2.3}}, "shares_within_0.3_eV_of_the_valence_band_top_percent": {"Cl 3p": 61, "Tl 6s": 36, "Tl 6p": 1, "the rest": 1}, "shares_within_0.3_eV_of_the_conduction_band_bottom_percent": {"Tl 6p": 84, "Cl 3p": 3, "Tl 6s": 1, "the rest": 11}, "shares_of_the_highest_filled_state_percent": {"Cl 3p": 60, "Tl 6s": 38, "Tl 6p": 1, "the rest": 1}, "shares_of_the_lowest_empty_state_percent": {"Tl 6p": 86, "Cl 3p": 1, "the rest": 12}}, "structure": {"cell": {"a": 3.876, "b": 5.126, "c": 16.587}, "sites": [["Tl", "4i", 0, 0, 0.3484], ["Mg", "2a", 0, 0, 0], ["Cl", "2d", 0.5, 0, 0.5], ["Cl", "4i", 0, 0, 0.1532], ["F", "2b", 0, 0.5, 0.5]], "relaxed_in": "r²SCAN+rVV10", "starting_structure": "a calculated one from the Alexandria database"}, "ground_state": {"method": "r²SCAN+rVV10", "program": "our DFT code", "energy_above_hull_meV_per_atom": 43, "magnetic_order": "none"}, "run_times": {"this_property": ["Our DFT code, r²SCAN+rVV10 single point with density of states (7 atoms, 7×7×7 k-mesh, 15×15×15 k-mesh for the density of states): 19 s on 16 vCPUs (Intel Xeon)."]}}